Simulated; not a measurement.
{"material": "amorphous SiO₂/largely crystalline HfO₂ with an oxide layer of 75% Sm and 25% Ta", "family": "dipole layers between amorphous silica and largely crystalline hafnia", "design": {"dopant": "Sm", "codopant": "Ta", "share": 25}, "added_cations_1e14_per_cm2": {"Sm": 5.44, "Ta": 1.81}, "method": "Learned potentials made this structure. NEP89 quenched the two films, and PET-MAD relaxed them, and then, with every mass set to 25 u, melted the middle of the stack at 5000 K, held it at 3200 K for 4.5 ps, cooled it to 1400 K in 9 ps and then to 100 K, and relaxed it. r²SCAN in our DFT code at 500 eV (PAW, Γ point, dipole correction) then relaxed it for up to 12 steps, towards 0.12 eV/Å. Atoms tagged 0 stayed where the potentials put them, and those tagged 2 moved as one body. The undoped stacks' and crystalline oxides' values were calculated beforehand in our DFT code, with the same PAW files. A threshold shift is the vacuum step of a blank, which is the same stack with a layer of HfO₂, less this stack's. The learned potential is poor for open 4f shells, so it melted Y in place of Sm, and only the DFT relaxation tells the two apart. There Sm is trivalent, with its 4f electrons held in the core, so their levels are left out of the gap.", "check_against_measurements": "This method missed its check: for six elements, differences between mean shifts were 0.32 V off, where 0.25 was allowed and predicting no change gives 0.44. That supports a large change's direction, and not its size. The other quantities are unchecked. No measured shift was compared for Sm.", "limits": "There is no silicon channel, gate metal or fixed charge, and the layer was put at the interface by hand. The potentials have no explicit long-range electrostatics. PET-MAD's energies favour large dipoles more than r²SCAN's do, so it probably exaggerates differences between layers. The slab's free faces can set its gap. The melt's height is fixed by an assumed volume for each oxide, which the added thickness mostly repeats.", "note": "This is one small glass. Its step scatters from glass to glass by 0.6 to 1.2 V, depending on the layer, so only the mean of many is a prediction. A state's shares are as our DFT code divides it among the atoms, and another division would give other shares.", "caution": "Some of these results are doubtful; see the notes after them.", "zero_of_the_shifts": "The blank only adds HfO₂ to HfO₂, which should shift nothing, yet its vacuum step lies 0.26 ± 0.05 V from that of the stack with no layer, for an unknown cause. So the zero of these shifts is unsure by about that much, and those from the blank were mostly more negative than the measured ones.", "threshold_shift_of_all_cells_V": {"mean": -0.351, "standard_error": 0.07, "cells": 128, "mean_from_the_stack_with_no_layer": -0.087}, "r2SCAN": {"vacuum_step_hafnia_less_silica_eV": -1.643, "slab_gap_eV": 3.954, "highest_filled_state_shares": {"O": 0.94, "Si": 0.04, "Hf": 0.0, "Ta": 0.0, "Sm": 0.01}, "lowest_empty_state_shares": {"O": 0.37, "Si": 0.01, "Hf": 0.12, "Ta": 0.48, "Sm": 0.04}, "threshold_shift_V": -0.034, "largest_force_left_eV_per_angstrom": 0.316, "dopants": {"Sm": {"effective_coordination_number": 5.16, "oxygen_bond_angstrom": 2.305, "share_of_its_oxygens_on_Si": 0.28, "share_of_its_oxygens_on_Hf": 0.6}, "Ta": {"effective_coordination_number": 4.93, "oxygen_bond_angstrom": 1.932, "share_of_its_oxygens_on_Si": 0.18, "share_of_its_oxygens_on_Hf": 0.64}}, "Si_O_Si_bridges": 44, "oxygens_on_one_Si": 8, "O_O_bonds": 0}, "structure_from_the_learned_potentials": {"cell_angstrom": [10.5, 10.5, 29.0], "elements": "O O O O Si O O Si Si Si O O Si O O O O Si Si O O O O O Si Si O Si O O O O O Si Si Si O Si Si Si Si O O O O O O Si O O O O O O O O O O Si Si Si O O Si O O Si O O O Si O O O Hf O O Hf O O O Hf O O Hf O Hf Hf O O O O Hf Hf Hf O O O Hf Hf O O O O O O O Hf Hf Hf Hf O O Hf Hf O O O O Hf O O Hf Hf O Hf O Hf O O O Hf O O O O O O Hf O O O O O Ta O Sm O Sm O O O O O O Sm O Sm Sm O O O O Sm Ta O", "tags": "0100101111100111011011101001101010000000011100100110101000010000011011102121121212222122211211122112222222111111122211111211211212121212222212111111111111111111111111", "positions_angstrom": [[6.782, 2.084, 7.33], [9.178, 8.345, 10.7], [2.41, 1.189, 8.127], [6.141, 0.869, 5.09], [1.61, 9.423, 13.35], [6.708, 7.78, 6.358], [4.751, 7.82, 11.739], [10.14, 2.101, 10.54], [10.134, 4.832, 9.585], [4.823, 9.127, 12.702], [1.119, 4.565, 13.39], [4.824, 8.987, 5.211], [7.979, 6.825, 6.777], [7.653, 1.451, 12.197], [6.848, 7.354, 10.158], [4.713, 5.994, 9.856], [10.348, 5.186, 8.012], [2.261, 0.556, 9.57], [8.401, 7.31, 9.722], [9.706, 1.882, 7.732], [1.062, 1.471, 10.147], [9.372, 7.069, 13.202], [9.026, 5.867, 10.106], [5.014, 4.557, 7.527], [6.292, 1.182, 11.413], [10.426, 5.354, 6.396], [1.465, 5.712, 5.945], [1.214, 3.833, 12.007], [2.056, 9.469, 9.24], [2.702, 5.34, 8.222], [0.897, 4.739, 10.652], [10.083, 3.88, 5.84], [9.516, 3.351, 9.75], [9.359, 0.531, 8.567], [7.016, 2.098, 5.717], [4.957, 0.007, 5.818], [5.346, 5.989, 5.268], [6.513, 0.741, 8.187], [1.21, 9.049, 7.85], [5.143, 7.518, 5.878], [9.977, 2.309, 6.186], [6.178, 5.648, 12.113], [8.875, 9.512, 13.148], [3.268, 9.478, 13.212], [9.336, 6.486, 5.901], [7.905, 10.429, 8.205], [3.488, 0.989, 10.505], [2.366, 6.455, 7.095], [0.948, 1.643, 5.851], [5.569, 10.307, 11.931], [6.25, 1.096, 9.751], [7.331, 5.355, 6.966], [0.79, 8.682, 12.143], [8.602, 1.874, 5.377], [3.949, 3.507, 9.647], [1.222, 7.476, 7.641], [6.362, 3.542, 5.317], [3.753, 7.246, 6.741], [2.174, 0.802, 6.531], [5.631, 6.694, 10.986], [5.979, 4.816, 6.247], [10.334, 9.829, 8.126], [5.356, 10.391, 7.416], [4.13, 4.898, 8.843], [1.809, 9.721, 6.503], [0.924, 0.32, 13.649], [3.835, 2.54, 10.939], [3.577, 0.885, 5.711], [9.223, 0.84, 10.155], [5.236, 2.424, 11.733], [9.675, 8.375, 12.263], [8.545, 7.534, 8.096], [7.604, 5.783, 22.083], [8.119, 4.46, 18.328], [2.352, 6.902, 22.38], [9.37, 7.521, 20.218], [7.627, 7.073, 18.134], [9.354, 1.65, 22.381], [0.585, 7.561, 18.207], [7.601, 8.309, 21.891], [6.677, 6.394, 15.001], [4.102, 4.318, 23.48], [4.093, 3.062, 21.897], [5.852, 8.275, 23.843], [2.351, 1.653, 22.381], [1.605, 6.38, 16.411], [5.854, 6.901, 22.375], [4.101, 9.568, 23.478], [2.354, 5.468, 23.91], [8.926, 1.733, 15.749], [7.377, 9.854, 16.269], [0.599, 8.308, 21.894], [7.481, 8.264, 19.794], [5.945, 0.416, 18.697], [4.014, 3.207, 19.694], [5.855, 5.467, 23.904], [0.6, 3.059, 21.899], [5.905, 1.801, 20.23], [7.981, 3.42, 16.335], [5.853, 1.651, 22.38], [9.353, 3.023, 23.852], [2.35, 8.275, 23.849], [5.852, 0.215, 23.906], [2.353, 0.217, 23.908], [4.102, 0.536, 22.088], [7.602, 3.059, 21.896], [4.077, 1.644, 18.32], [9.397, 6.086, 17.741], [7.513, 3.092, 19.711], [0.701, 3.23, 19.716], [4.166, 8.379, 19.687], [2.409, 4.414, 19.997], [7.534, 3.698, 14.323], [0.602, 9.564, 23.478], [7.603, 9.563, 23.477], [9.353, 0.214, 23.908], [4.797, 9.478, 17.931], [2.534, 9.661, 19.795], [7.449, 1.891, 17.981], [8.837, 0.261, 17.204], [7.873, 10.0, 18.876], [7.603, 0.534, 22.09], [2.269, 5.863, 18.421], [2.133, 0.65, 18.442], [9.351, 8.272, 23.846], [0.699, 8.645, 19.874], [2.287, 1.843, 20.243], [7.604, 4.317, 23.476], [4.554, 1.153, 15.601], [9.351, 5.466, 23.906], [5.767, 4.255, 19.715], [0.603, 4.316, 23.483], [3.676, 4.392, 17.879], [5.851, 3.026, 23.848], [5.783, 9.601, 20.199], [0.603, 0.532, 22.088], [0.604, 5.781, 22.09], [2.351, 3.026, 23.853], [9.354, 6.9, 22.376], [4.094, 8.311, 21.894], [9.365, 2.36, 20.184], [4.101, 5.785, 22.089], [5.827, 7.059, 20.187], [2.287, 7.155, 20.179], [6.223, 4.981, 13.913], [9.588, 7.383, 16.095], [9.33, 1.138, 13.579], [6.085, 4.028, 16.581], [4.189, 3.137, 16.061], [1.063, 2.261, 18.008], [2.651, 3.12, 11.876], [10.45, 2.655, 12.06], [2.303, 9.664, 16.872], [0.202, 10.235, 18.731], [10.173, 9.815, 16.066], [5.806, 5.683, 18.096], [0.3, 5.005, 18.767], [4.397, 9.669, 15.767], [0.204, 5.955, 14.631], [9.426, 4.81, 16.14], [5.619, 8.819, 14.087], [1.439, 8.249, 14.572], [4.545, 4.397, 14.312], [7.843, 8.294, 14.79], [0.893, 8.437, 16.413], [3.975, 6.99, 18.203]]}, "structure_after_r2SCAN": {"cell_angstrom": [10.5, 10.5, 29.0], "elements": "O O O O Si O O Si Si Si O O Si O O O O Si Si O O O O O Si Si O Si O O O O O Si Si Si O Si Si Si Si O O O O O O Si O O O O O O O O O O Si Si Si O O Si O O Si O O O Si O O O Hf O O Hf O O O Hf O O Hf O Hf Hf O O O O Hf Hf Hf O O O Hf Hf O O O O O O O Hf Hf Hf Hf O O Hf Hf O O O O Hf O O Hf Hf O Hf O Hf O O O Hf O O O O O O Hf O O O O O Ta O Sm O Sm O O O O O O Sm O Sm Sm O O O O Sm Ta O", "tags": "0100101111100111011011101001101010000000011100100110101000010000011011102121121212222122211211122112222222111111122211111211211212121212222212111111111111111111111111", "positions_angstrom": [[6.782, 2.084, 7.33], [8.918, 8.569, 10.573], [2.41, 1.189, 8.127], [6.141, 0.869, 5.09], [1.437, 9.73, 13.059], [6.708, 7.78, 6.358], [4.598, 8.119, 11.394], [10.13, 2.17, 10.492], [10.123, 4.922, 9.603], [4.636, 9.339, 12.454], [1.149, 4.478, 13.503], [4.824, 8.987, 5.211], [7.979, 6.825, 6.777], [7.63, 1.711, 12.1], [6.732, 7.354, 9.96], [4.653, 5.923, 9.949], [10.348, 5.186, 8.012], [2.238, 0.569, 9.568], [8.315, 7.37, 9.686], [9.706, 1.882, 7.732], [1.054, 1.514, 10.135], [9.222, 7.26, 12.925], [9.044, 5.992, 10.129], [5.014, 4.557, 7.527], [6.281, 1.356, 11.353], [10.426, 5.354, 6.396], [1.465, 5.712, 5.945], [1.194, 3.88, 12.029], [2.049, 9.478, 9.243], [2.702, 5.34, 8.222], [0.855, 4.858, 10.728], [10.083, 3.88, 5.84], [9.517, 3.434, 9.723], [9.359, 0.531, 8.567], [7.016, 2.098, 5.717], [4.957, 0.007, 5.818], [5.346, 5.989, 5.268], [6.513, 0.741, 8.187], [1.21, 9.049, 7.85], [5.143, 7.518, 5.878], [9.977, 2.309, 6.186], [6.111, 6.175, 12.24], [8.644, 9.731, 13.049], [3.056, 9.758, 12.776], [9.336, 6.486, 5.901], [7.905, 10.429, 8.205], [3.464, 1.006, 10.504], [2.366, 6.455, 7.095], [0.948, 1.643, 5.851], [5.611, 10.478, 11.919], [6.227, 1.176, 9.715], [7.331, 5.355, 6.966], [0.514, 9.06, 11.918], [8.602, 1.874, 5.377], [3.881, 3.477, 9.568], [1.222, 7.476, 7.641], [6.362, 3.542, 5.317], [3.753, 7.246, 6.741], [2.174, 0.802, 6.531], [5.525, 6.884, 10.907], [5.979, 4.816, 6.247], [10.334, 9.829, 8.126], [5.356, 10.391, 7.416], [4.13, 4.898, 8.843], [1.809, 9.721, 6.503], [0.915, 0.638, 13.556], [3.784, 2.574, 10.893], [3.577, 0.885, 5.711], [9.216, 0.897, 10.142], [5.186, 2.547, 11.675], [9.423, 8.634, 12.118], [8.545, 7.534, 8.096], [7.143, 6.36, 21.697], [7.571, 5.056, 17.961], [1.892, 7.479, 21.994], [8.922, 8.03, 19.838], [7.245, 7.747, 17.722], [8.894, 2.228, 21.995], [0.154, 8.084, 17.836], [7.141, 8.886, 21.505], [6.297, 6.813, 15.182], [3.642, 4.896, 23.094], [3.633, 3.639, 21.511], [5.392, 8.852, 23.457], [1.891, 2.231, 21.995], [1.221, 6.798, 16.121], [5.394, 7.478, 21.989], [3.641, 10.145, 23.092], [1.894, 6.045, 23.524], [8.729, 2.247, 15.656], [6.85, 10.522, 16.269], [0.139, 8.886, 21.508], [7.029, 8.828, 19.429], [5.522, 0.932, 18.226], [3.598, 3.765, 19.285], [5.395, 6.044, 23.517], [0.14, 3.637, 21.513], [5.448, 2.338, 19.814], [7.603, 3.868, 16.064], [5.393, 2.228, 21.994], [8.893, 3.601, 23.465], [1.889, 8.853, 23.463], [5.392, 0.792, 23.52], [1.893, 0.794, 23.521], [3.641, 1.114, 21.702], [7.141, 3.636, 21.51], [3.625, 2.202, 17.914], [8.955, 6.582, 17.459], [7.018, 3.653, 19.359], [0.261, 3.752, 19.345], [3.699, 8.934, 19.301], [1.982, 4.94, 19.622], [7.326, 4.181, 14.074], [0.142, 10.141, 23.092], [7.143, 10.141, 23.09], [8.893, 0.791, 23.522], [4.175, 10.096, 17.565], [2.045, 10.21, 19.443], [7.024, 2.46, 17.651], [8.526, 0.82, 17.1], [7.488, 10.643, 18.742], [7.143, 1.111, 21.703], [1.846, 6.385, 18.082], [1.77, 1.2, 18.087], [8.891, 8.85, 23.46], [0.243, 9.182, 19.498], [1.841, 2.383, 19.871], [7.144, 4.894, 23.09], [3.989, 1.62, 15.176], [8.891, 6.044, 23.519], [5.304, 4.811, 19.283], [0.143, 4.893, 23.097], [3.245, 4.935, 17.482], [5.391, 3.604, 23.462], [5.306, 10.152, 19.746], [0.143, 1.11, 21.702], [0.144, 6.358, 21.704], [1.891, 3.603, 23.467], [8.894, 7.477, 21.99], [3.634, 8.888, 21.508], [8.91, 2.922, 19.789], [3.641, 6.362, 21.702], [5.371, 7.633, 19.799], [1.829, 7.711, 19.817], [5.903, 5.413, 13.986], [9.252, 7.724, 15.748], [9.247, 1.374, 13.589], [5.603, 4.414, 15.991], [3.443, 3.641, 15.515], [0.65, 2.78, 17.63], [2.614, 3.157, 11.84], [10.42, 2.756, 12.004], [1.657, 10.209, 16.57], [-0.307, 10.788, 18.39], [9.535, 10.18, 15.692], [5.378, 6.258, 17.521], [-0.159, 5.543, 18.499], [3.716, 10.093, 15.356], [-0.087, 6.091, 14.359], [9.102, 5.189, 15.964], [5.195, 8.988, 13.937], [1.307, 8.628, 14.329], [4.135, 4.937, 13.865], [7.41, 8.847, 14.834], [0.407, 8.854, 16.022], [3.492, 7.574, 17.806]]}, "notes_on_the_results": {"known_limit": "Where our DFT code holds a lanthanide's 4f shell in the core, it uses pslibrary's PAW files with an added f projector. That projector was set by agreement with VASP, so a repeat in VASP isn't wholly independent. "}, "run_times": ["melt and quench of 2 cells with the learned potential PET-MAD, 64 runs (166 atoms): 3,091 to 5,809 s each on 4 vCPUs (AMD EPYC, Intel Xeon).", "r²SCAN relaxation in our DFT code, 128 runs (166 atoms): 147 to 1,119 s each on 16 vCPUs (AMD EPYC, Intel Xeon).", "HSE06 single point in our DFT code, 4 runs (166 atoms): 480 to 665 s each on 16 vCPUs (AMD EPYC)."]}